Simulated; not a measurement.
{"formula": "Sr4Bi6Se13", "space_group": "P2_1/m", "property": "orbital make-up of the electronic states", "method": {"name": "r²SCAN+rVV10, with Löwdin's projections of the states", "program": "our DFT code", "known_error": "In our tests on 61 crystals, our DFT code and VASP agreed within 0.05 eV on a centre and 1 point on a share nine times in ten, but another choice of orbitals often changes a share by 10 to 60% of itself, and typically moves a centre by 0.1 eV, or by 0.3 for an early metal's d and 0.7 for a metal's p."}, "notes": ["Our DFT code projects the states on free atoms' orbitals, made orthogonal by Löwdin's method, and our own script averages over energy, so counts and shares are approximate.", "A shell's centre is the mean energy of the middle 80% of its filled states, over all its element's atoms, and its marks are the means around their 10% and 90% points. Its count includes its share of the bonds, so a formally empty shell has one too.", "Energies are from the valence-band top, and states are counted down to −17 eV. A shell may have gaps between its marks, so its centre is a mean and needn't be a level. Weight in a distant band can pull a mark far out, and the centre too.", "The shares of the highest filled and the lowest empty state are means over any states that are degenerate with them. Those within 0.3 eV can differ, since a flatter band nearby can outweigh that state.", "The rest of the states lies in shells that aren't named, such as most elements' outer s, or in no orbital, as between the atoms. Most metals' empty p shells aren't projected on, so their neighbours' counts and shares take in part of that weight.", "The empty d shell of Sr is projected on for the shares, and not for the counts.", "The d shell of Sr is wide enough to take in part of the neighbours' states, so its weight in the filled states can be too high.", "These states are calculated without spin–orbit coupling, which would split Bi 6p and Se 4p, and could mix or swap the make-up of the band edges.", "The remaining notes are on the crystal's structure and ground state.", "The ground state's band edges weren't searched for again with spin–orbit coupling, so its gap with that may be too wide. The ground state's two gaps alone don't show whether spin–orbit coupling has inverted the bands.", "Without spin–orbit coupling, the gap in r²SCAN+rVV10 of a compound of Pb, Bi or Po can be far wider than the real one, as it is in PbTe and Bi₂Te₃.", "With spin–orbit coupling a gap in r²SCAN+rVV10 is usually too narrow, unless the bands are inverted, so it needn't be nearer the real one than the gap without."], "values": {"filled_shells": {"Bi 6s": {"electrons_per_atom": 2.0, "centre_eV": -10.43, "lower_mark_eV": -13.6, "upper_mark_eV": -3.9}, "Bi 6p": {"electrons_per_atom": 2.3, "centre_eV": null, "lower_mark_eV": null, "upper_mark_eV": -1.8}, "Se 4p": {"electrons_per_atom": 4.8, "centre_eV": -2.23, "lower_mark_eV": -4.3, "upper_mark_eV": -0.9}}, "shares_within_0.3_eV_of_the_valence_band_top_percent": {"Se 4p": 78, "Bi 6s": 9, "Bi 6p": 8, "Sr 4d": 2, "the rest": 3}, "shares_within_0.3_eV_of_the_conduction_band_bottom_percent": {"Bi 6p": 63, "Se 4p": 18, "Sr 4d": 3, "Bi 6s": 1, "the rest": 15}, "shares_of_the_highest_filled_state_percent": {"Se 4p": 74, "Bi 6p": 10, "Bi 6s": 10, "Sr 4d": 2, "the rest": 4}, "shares_of_the_lowest_empty_state_percent": {"Bi 6p": 68, "Se 4p": 11, "Sr 4d": 3, "Bi 6s": 1, "the rest": 17}}, "structure": {"cell": {"a": 17.046, "b": 4.228, "c": 18.516, "beta": 90.63}, "sites": [["Sr", "2e", 0.0109, 0.25, 0.2538], ["Sr", "2e", 0.2702, 0.25, 0.3197], ["Sr", "2e", 0.4846, 0.25, 0.1592], ["Sr", "2e", 0.7426, 0.25, 0.2299], ["Bi", "2e", 0.0836, 0.25, 0.9224], ["Bi", "2e", 0.1066, 0.25, 0.5182], ["Bi", "2e", 0.3296, 0.25, 0.978], ["Bi", "2e", 0.5093, 0.25, 0.619], ["Bi", "2e", 0.6873, 0.25, 0.4554], ["Bi", "2e", 0.8264, 0.25, 0.8806], ["Se", "2e", 0.04, 0.25, 0.0901], ["Se", "2e", 0.1169, 0.25, 0.778], ["Se", "2e", 0.2347, 0.25, 0.6266], ["Se", "2e", 0.2809, 0.25, 0.1392], ["Se", "2e", 0.3768, 0.25, 0.8356], ["Se", "2e", 0.3941, 0.25, 0.461], ["Se", "2e", 0.5698, 0.25, 0.9832], ["Se", "2e", 0.5797, 0.25, 0.3216], ["Se", "2e", 0.6059, 0.25, 0.7363], ["Se", "2e", 0.8005, 0.25, 0.0563], ["Se", "2e", 0.8046, 0.25, 0.5622], ["Se", "2e", 0.858, 0.25, 0.7368], ["Se", "2e", 0.9776, 0.25, 0.4123]], "relaxed_in": "r²SCAN+rVV10", "starting_structure": "a measured one from the Crystallography Open Database"}, "ground_state": {"method": "r²SCAN+rVV10", "program": "our DFT code", "energy_above_hull_meV_per_atom": 0, "magnetic_order": "none"}, "notes_on_the_results": {"notes": ["Part of Bi 6p lies far down, among the s bands, which pull its lower mark down to −10.9 eV, and can pull its centre too, which comes out at −4.03 eV, so neither is given as a value."]}, "run_times": {"this_property": ["Our DFT code, r²SCAN+rVV10 single point with density of states, 2 runs (46 atoms, 63 k-points, 156-point k-mesh for the density of states): 8.6 to 9.8 min each on 16 vCPUs (AMD EPYC).", "Of these, the runs added for the analysis of the shells (methods run: r²SCAN+rVV10) used 2.3 vCPU-hours.", "Of these, the runs added for the analysis of the band edges (methods run: r²SCAN+rVV10) used 2.6 vCPU-hours.", "A calculation may also rest on runs that weren't added for it."]}}